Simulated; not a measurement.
{"formula": "CsYVBr6", "space_group": "P312", "property": "band gap", "method": {"name": "HSE06, without phonons or spin–orbit coupling", "program": "dft", "known_error": "In our tests on 44 magnetic insulators of 3d metals, HSE06 missed the measured gap, mostly an edge of absorption, by 0.7 eV on average, and was usually too wide."}, "notes": ["The least direct gap is taken within one spin.", "HSE06's band edges were sought on its k-mesh, at points where the ground state's bands lie at or near their edges, and where its own levels pointed to a narrower gap. So a place that symmetry doesn't fix is usually taken from those bands, and is only rough.", "Excitations within a partly filled d shell can absorb light far below this gap.", "Coordinates of k are in the reciprocal axes of the conventional cell.", "The remaining notes are on the crystal's structure and ground state.", "r²SCAN+U+rVV10 can choose the wrong magnetic order, or give one to a crystal that really has none."], "caution": "The crystal's structure or ground state is in some doubt; see the notes after the results.", "structure": {"cell": {"a": 6.955, "c": 8.186}, "sites": [["Cs", "1a", 0, 0, 0], ["Y", "1d", "1/3", "2/3", 0.5], ["V", "1f", "2/3", "1/3", 0.5], ["Br", "6l", 0.3685, 0.0146, 0.3083]], "relaxed_in": "r²SCAN+U+rVV10 (U = 1 eV on V)", "starting_structure": "a calculated one from the Alexandria database"}, "values": {"band_gap_eV": 4.01, "gap_type": "between opposite spins", "valence_top_at": "M", "conduction_bottom_at": "near k = (0.33, 0.33, 0.38)", "least_direct_gap_eV": 4.15, "least_direct_gap_at": "M", "sizes_of_the_largest_moments_within_atomic_spheres_μB": {"V": 2.6}}, "ground_state": {"method": "r²SCAN+U+rVV10", "program": "dft", "energy_above_hull_meV_per_atom": 51, "band_gap_eV": 3.15, "magnetic_order": "ferromagnetic", "kind_of_order_is_decided_in_this_method": false}, "notes_on_the_results": {"notes": ["The valence top is in the majority spin, and the conduction bottom in the other.", "The remaining notes are on the crystal's structure and ground state.", "The magnetic order is undecided, since the lowest states are too close to rank with confidence."]}, "run_times": {"this_property": ["HSE06 single point with band energies (9 atoms, 3×3×3 k-mesh, bands at 5 k-points, spin-polarised): 1.7 min on 16 vCPUs (Intel Xeon)."]}}